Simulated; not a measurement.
{"material": "amorphous Si₉₅Al₅ oxynitride with 95% N", "nominal_atomic_percent": {"Al": 2.14, "N": 54.38, "O": 2.86, "Si": 40.62}, "how_its_cells_were_made": "The learned potential PET-MAD-S 1.6 cooled 6 melts of about 102 atoms (starting temperature 3400 to 4400 K) at 75 to 97 K/ps, with its pressure corrected to DFT's, to 45% of their starting temperature, and then to 300 K in a few ps. VASP, in r²SCAN+rVV10 without spin, then relaxed each glass's atoms and volume at 0 K. Springs kept the hot anions from pairing. So fast a quench leaves more disorder than a real glass has, and the composition may really crystallise or unmix.", "cell": "Number 2 of 6. One cell's values scatter about the glass's.", "atoms_in_the_cell": {"Al": 2, "N": 56, "O": 3, "Si": 42}, "structure": {"method": "A learned potential's quench, last relaxed in r²SCAN+rVV10 by our DFT code.", "cubic_cell_side_angstrom": 10.423, "positions_angstrom": {"Al": [[3.73, 7.19, 9.68], [5.62, 6.06, 2.01]], "N": [[9.42, 4.12, 1.1], [4.9, 3.27, 3.39], [5.09, 0.07, 7.34], [7.65, 3.11, 9.78], [10.22, 1.79, 8.23], [8.92, 9.81, 8.53], [3.63, 0.43, 3.65], [3.44, 8.46, 8.03], [0.32, 9.32, 2.06], [2.49, 4.57, 4.62], [6.74, 7.3, 2.94], [7.2, 9.17, 5.89], [9.64, 4.28, 6.44], [8.22, 5.56, 4.75], [3.36, 8.53, 2.87], [1.2, 5.22, 0.89], [5.07, 5.98, 9.05], [4.4, 2.47, 0.68], [8.29, 10.28, 3.24], [2.89, 0.08, 1.04], [1.45, 9.07, 4.73], [2.8, 6.67, 6.35], [2.48, 2.87, 2.89], [6.26, 0.9, 4.72], [2.03, 0.34, 6.83], [6.88, 1.9, 1.85], [1.85, 3.53, 7.11], [5.72, 9.93, 2.21], [7.78, 1.8, 7.09], [6.67, 0.55, 9.73], [2.34, 7.73, 0.64], [4.34, 8.99, 5.42], [0.0, 4.28, 3.56], [9.19, 0.92, 0.57], [8.01, 8.82, 0.78], [5.5, 2.61, 8.1], [1.33, 2.31, 0.07], [9.68, 10.38, 5.96], [0.86, 9.97, 9.82], [5.42, 7.54, 0.65], [3.6, 0.91, 9.1], [6.41, 4.52, 1.44], [0.67, 8.41, 7.43], [4.38, 4.58, 6.65], [7.76, 6.09, 10.21], [1.17, 6.77, 3.0], [10.18, 7.48, 9.98], [3.83, 5.77, 2.4], [9.33, 8.08, 4.29], [3.67, 2.13, 5.67], [5.71, 6.96, 6.61], [2.13, 6.32, 8.92], [8.22, 2.78, 4.36], [7.07, 4.66, 7.37], [6.77, 8.24, 8.74], [9.16, 6.53, 2.13]], "O": [[8.42, 6.96, 7.06], [0.03, 4.32, 9.05], [1.0, 2.15, 5.03]], "Si": [[5.29, 1.03, 8.79], [7.85, 4.47, 0.5], [8.26, 6.84, 3.59], [3.05, 1.64, 0.21], [1.22, 6.57, 10.29], [3.49, 4.34, 3.22], [2.06, 1.98, 6.27], [0.82, 9.66, 6.2], [5.54, 5.5, 7.51], [3.73, 2.06, 3.87], [4.53, 2.96, 6.81], [7.4, 1.95, 5.43], [7.15, 3.12, 8.14], [6.77, 0.66, 3.0], [2.71, 7.07, 2.31], [7.62, 1.67, 0.32], [8.35, 5.44, 6.49], [3.09, 9.37, 4.33], [0.19, 3.5, 7.67], [8.83, 7.17, 0.58], [0.41, 3.84, 0.17], [0.19, 1.17, 9.87], [1.35, 3.41, 4.01], [9.21, 10.04, 1.75], [7.09, 7.91, 7.07], [0.46, 8.23, 3.51], [2.02, 7.4, 7.67], [2.75, 4.93, 6.22], [7.55, 9.53, 9.52], [5.55, 3.06, 1.75], [8.6, 9.51, 4.85], [6.32, 6.88, 9.75], [5.69, 10.05, 5.81], [10.32, 8.85, 8.91], [3.4, 10.22, 7.82], [1.62, 9.39, 0.84], [4.0, 10.0, 2.21], [9.12, 0.74, 7.42], [0.04, 5.39, 2.23], [6.43, 8.46, 1.74], [9.16, 4.1, 4.66], [4.18, 7.7, 6.51]]}}, "density": {"method": "The volume that VASP's r²SCAN+rVV10 gave after the learned potential's quench.", "known_error": "It was 4% from the measured density (root mean square) in 45 oxide glasses and dense films.", "g_per_cm3": 3.03}, "thermal_conductivity": {"method": "Calculated by the harmonic theory of Allen and Feldman, in r²SCAN+rVV10 without spin, by our plane-wave PAW DFT code. That relaxed the cell's atoms again at its volume, to 0.003 eV/Å, and found its force constants by perturbation theory, at 500 eV and Γ. They were interpolated to 4×4×4 wavevectors, with the long-ranged forces of the Born charges. A mode's diffusivity sums its couplings to the others by the heat flux, and we gave that sum's delta function a Gaussian's standard deviation of 1.8 meV, which is four spacings of the lower half of the modes. The modes have Bose–Einstein statistics, and the structure is frozen at every temperature. Anharmonicity, the long free paths of sound waves, any electrons' heat and a film's interfaces are left out.", "known_error": "It usually reads low, and it failed its check on films. For about 55 bulk oxide glasses at room temperature, it gave a median 0.8 of the measured value, and 0.65 to 1.1 for eight in ten. About a quarter of those were measured as diffusivities, which we multiplied by our own heat capacities. For 19 oxide and nitride films the median was 0.8 too, but that range was 0.5 to 1.6, and it predicted the changes between one laboratory's films no better than assuming none. In–Zn and In–Ga–Zn oxides read 0.45 to 0.75, and no oxide of Hf or Zr could be checked. Other temperatures are nearly unchecked, and the cold values can be much lower still, as Si₃N₄'s was at 100 K.", "cautions": ["Some of these results are doubtful; see the notes after them."], "at_300_k_w_per_m_k": 1.42, "along_x_y_and_z_at_300_k_w_per_m_k": [1.44, 1.5, 1.32], "by_temperature_w_per_m_k": {"100 K": 0.505, "150 K": 0.831, "200 K": 1.08, "250 K": 1.28, "300 K": 1.42, "400 K": 1.61, "500 K": 1.73, "600 K": 1.81}, "notes_on_the_results": {"cautions": ["In this cell, halving or doubling the Gaussian changes the value at 100 K by 22%."]}}, "dielectric_response": {"method": "Perturbation theory in r²SCAN+rVV10 by our DFT code, on a shifted 2×2×2 mesh, with the ions' part from the harmonic modes at Γ. One soft mode can dominate that part in a cell.", "known_error": "These weren't themselves checked against measurements. In 356 oxide cells both constants were a median 2% above those of a method in VASP, whose static constant erred by about 25% against measured oxides. That one was 1.6 to 1.8 times too high for five of nine films with much La or Zr, and only 0.4 to 0.6 of the four highest measured constants, those of Nb₂O₅, SrTa₂O₆, LaLuO₃ and a bismuth borate.", "electronic_dielectric_constant": 4.08, "static_dielectric_constant": 8.3, "mean_born_charges_e": {"Al": 2.8, "N": -2.44, "O": -1.95, "Si": 3.26}}, "run_times": ["r²SCAN+rVV10 relaxation, perturbation theory with a field and Allen–Feldman sums in our DFT code (103 atoms): 399 s on 16 vCPUs (AMD EPYC)."]}